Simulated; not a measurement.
{"formula": "CsLiMoO4", "space_group": "F-43m", "property": "effective masses", "method": {"name": "r²SCAN without spin–orbit coupling or phonons, as the bare bands' conductivity masses, averaged over each edge's carriers at 300 K", "program": "The DFT code and BoltzTraP2 26.3.1", "known_error": "We have no test on bands as narrow as its holes', whose masses depend strongly on the functional, and whose real carriers often hop as small polarons, while in our tests the electrons' masses of 12 semiconductors were 8% off HSE06's."}, "notes": ["The distance to the next band is the least at one k-point, among the states within 0.1 eV of the edge.", "The remaining notes are on the crystal's structure and ground state.", "A real form can lie above another if it is made at high pressure or temperature. DFT can also misrank two forms, as r²SCAN puts rutile above anatase, and hcp Co above bcc.", "In a wide-gap oxide of Ti, V, Nb, Ta, Mo or W, the gap in r²SCAN is typically 0 to 15% below the measured edge of absorption, by our tests."], "caution": "The crystal's structure or ground state is in some doubt; see the notes after the results.", "values": {"electron_mass_mₑ": 3.0, "electron_density_of_states_mass_mₑ": 6.1, "effective_density_of_conduction_states_at_300_K_per_cm3": 3.7e+20, "conduction_bottom_at": "X", "distance_to_the_next_conduction_band_eV": 0.2, "hole_mass_mₑ": 4.1, "hole_density_of_states_mass_mₑ": 17, "effective_density_of_valence_states_at_300_K_per_cm3": 1.8e+21, "valence_top_at": "L", "distance_to_the_next_valence_band_eV": 0.0}, "structure": {"cell": {"a": 8.415}, "sites": [["Cs", "4a", 0, 0, 0], ["Li", "4c", 0.25, 0.25, 0.25], ["Mo", "4b", 0.5, 0.5, 0.5], ["O", "16e", 0.379, 0.379, 0.379]], "relaxed_in": "r²SCAN", "starting_structure": "a calculated one from the Materials Project"}, "ground_state": {"method": "r²SCAN", "program": "dft", "energy_above_hull_meV_per_atom": 7, "magnetic_order": "none"}, "notes_on_the_results": {"notes": ["The remaining notes are on the crystal's structure and ground state.", "The crystal lies 7 meV per atom above another structure of this formula, one from OQMD in space group Cc."]}, "run_times": {"this_property": ["r²SCAN single point with band energies, 3 runs (7 atoms, 4×4×4 k-mesh): from 7 s (bands at 20 k-points) to 18 s (bands at 124 k-points) on 4 vCPUs (AMD EPYC), summing to 38 s.", "r²SCAN single point with band energies, 2 runs (7 atoms, 4×4×4 k-mesh, bands at 320 k-points): 10 to 12 s each on 16 vCPUs (AMD EPYC).", "BoltzTraP2, band interpolation and Boltzmann transport (7 atoms, 8 bands, 200 irreducible k-points): 7 s on 4 vCPUs (Intel Xeon).", "Together these used 8.9 vCPU-minutes."]}}